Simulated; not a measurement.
{"formula": "V5Ru2Rh", "space_group": "I4/mmm", "property": "orbital make-up of the electronic states", "method": {"name": "r²SCAN, with Löwdin's projections of the states", "program": "our DFT code", "known_error": "In our tests on 61 crystals, our DFT code and VASP agreed within 0.05 eV on a centre and 1 point on a share nine times in ten, but another choice of orbitals often changes a share by 10 to 60% of itself, and typically moves a centre by 0.1 eV, or by 0.3 for an early metal's d and 0.7 for a metal's p."}, "notes": ["Our DFT code projects the states on free atoms' orbitals, made orthogonal by Löwdin's method, and our own script averages over energy, so counts and shares are approximate.", "A shell's centre is the mean energy of the middle 80% of its filled states, over all its element's atoms, and its marks are the means around their 10% and 90% points. Its count includes its share of the bonds, so a formally empty shell has one too.", "Energies are from the Fermi level, and states are counted down to −12 eV, or −17 for V 3d. A shell may have gaps between its marks, so its centre is a mean and needn't be a level. Weight in a distant band can pull a mark far out, and the centre too.", "Densities of states are of both spins, and are converged to about 5%, except beside narrow peaks and in dips. Those at the Fermi level are averaged over about 0.1 eV, so beside a steep edge they take in its tail.", "The rest of the states lies in shells that aren't named, such as most elements' outer s, or in no orbital, as between the atoms. Most metals' empty p shells aren't projected on, so their neighbours' counts and shares take in part of that weight.", "The remaining notes are on the crystal's structure and ground state.", "r²SCAN can give a metal moments that are too large, or that the real one lacks, and can choose the wrong order."], "structure": {"cell": {"a": 5.981, "c": 6.009}, "sites": [["V", "2a", 0, 0, 0], ["V", "8f", 0.25, 0.25, 0.25], ["Ru", "4c", 0, 0.5, 0], ["Rh", "2b", 0, 0, 0.5]], "relaxed_in": "r²SCAN", "starting_structure": "a calculated one from the Alexandria database"}, "values": {"filled_shells": {"V 3d": {"electrons_per_atom": 3.9, "centre_eV": -2.18, "lower_mark_eV": -4.5, "upper_mark_eV": -0.5}, "Ru 4d": {"electrons_per_atom": 7.3, "centre_eV": -3.49, "lower_mark_eV": -5.0, "upper_mark_eV": -1.8}, "Rh 4d": {"electrons_per_atom": 8.2, "centre_eV": -3.84, "lower_mark_eV": -5.2, "upper_mark_eV": -1.7}}, "states_at_the_fermi_level_per_eV_per_atom": 0.97, "mean_states_per_eV_per_atom_in_ranges_from_the_fermi_level": {"−1.5 to 0 eV": 0.87, "−0.3 to 0 eV": 0.74, "0 to 0.3 eV": 0.85, "0 to 1.5 eV": 1.47}, "shares_at_the_fermi_level_percent": {"V 3d": 74, "Rh 4d": 10, "Ru 4d": 9, "the rest": 7}, "states_at_the_fermi_level_per_eV_per_atom_of_its_element": {"V 3d": 1.14, "Ru 4d": 0.34, "Rh 4d": 0.8}}, "ground_state": {"method": "r²SCAN", "program": "our DFT code", "energy_above_hull_meV_per_atom": 50, "magnetic_order": "ferrimagnetic"}, "notes_on_the_results": {"notes": ["Within 1.5 eV of the Fermi level the density of states, per eV and atom and averaged over about 0.1 eV, is highest (2.29) at +1.05 eV. Within 1.5 eV of the Fermi level it is lowest (0.61) at −0.30 eV."]}, "run_times": {"this_property": ["Our DFT code, r²SCAN single point with density of states (8 atoms, 9×9×9 k-mesh, 16×16×16 k-mesh for the density of states, spin-polarised): 45 s on 16 vCPUs (AMD EPYC)."]}}